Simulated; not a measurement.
{"formula": "BaAg2SnS4", "space_group": "I222", "property": "spin–orbit splittings at the band edges", "method": {"name": "r²SCAN with spin–orbit coupling", "program": "dft", "known_error": "In our tests on 11 semiconductors with no atom heavier than tellurium, r²SCAN's split-off energies were typically 5% under the measured ones (in Carrier and Wei, arXiv:cond-mat/0403409), while its gaps are usually too narrow, and its spin splittings have had only one test against measurement (Sakano et al., arXiv:1205.3005)."}, "notes": ["The bands, and so the gap, were made self-consistent with spin–orbit coupling, with no atom moved.", "Coordinates of k are in the reciprocal axes of the conventional cell.", "The remaining notes are on the crystal's structure and ground state.", "r²SCAN puts Cu's and Ag's filled d levels too high, so such a compound's gap is typically 0.6 to 1.1 eV too narrow, and can close."], "structure": {"cell": {"a": 6.862, "b": 7.232, "c": 8.188}, "sites": [["Ag", "4i", 0, 0, 0.3141], ["Ba", "2b", 0.5, 0, 0], ["Sn", "2d", 0, 0.5, 0], ["S", "8k", 0.2029, 0.3087, 0.1699]], "relaxed_in": "r²SCAN", "starting_structure": "a measured one from the Crystallography Open Database"}, "values": {"r²SCAN_gap_without_the_coupling_eV": 0.82, "r²SCAN_gap_with_the_coupling_eV": 0.82, "valence_top_at": "near k = (0, 0, 0.99)", "conduction_bottom_at": "Γ", "valence_spin_splitting_meV": 1, "valence_spin_splitting_coefficient_α_eV_Å": "under 0.05", "conduction_spin_splitting_meV": 0, "conduction_spin_splitting_coefficient_α_eV_Å": "under 0.05"}, "measured": ["Measured: band gap 1.88 eV (orthorhombic, single crystal).", "Measured: band gap 1.77 eV (powder, UV-Vis-NIR diffuse reflectance)."], "ground_state": {"method": "r²SCAN", "program": "dft", "energy_above_hull_meV_per_atom": 0, "magnetic_order": "none"}, "notes_on_the_results": {"notes": ["Without the coupling, neither edge is a threefold level that lies clear of the other bands, so no split-off energy is given.", "Spins at the valence edge: the band's two branches lie within 1 meV of each other. Near the zone-boundary point k = (0, 0, 1) they have no splitting that is linear in k, or one with a coefficient under 0.05 eV Å.", "Spins at the conduction edge: the band's two branches lie within 1 meV of each other. Near Γ they have no splitting that is linear in k, or one with a coefficient under 0.05 eV Å."]}, "run_times": {"this_property": ["r²SCAN+SOC single point with band energies (8 atoms, 72 k-points, with a search for the band edges): 52 s on 16 vCPUs (AMD EPYC)."]}}